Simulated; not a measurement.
{"property": "XPS core-level shifts at a defect", "host": "wurtzite GaN", "formula": "GaN", "space_group": "P6_3mc", "defect": "P on a site of N next to an interstitial N", "symbol": "P_N–N_i(-1)", "charge": -1, "series": ["Core-level shifts of P in wurtzite GaN", "Core-level shifts of the host's atoms around a guest on a site of N next to an interstitial N in wurtzite GaN"], "method": "Every value is calculated by DFT, and not measured, in the plane-wave PAW program VASP 6.6.1. The cell has 156 sites, on a lattice from r²SCAN in our DFT code, with one mean-value k-point, a cutoff of 410 eV, a finer grid for the density than usual and the PAW files Ga_d_GW, N and P_GW. The start is the lowest state of this charge in an earlier search of many sites, shapes and spins, in r²SCAN and HSE06, and in further HSE06 relaxations that bettered it. Its relaxation is in the meta-GGA r²SCAN, as a closed shell. That state's bonds, charges and core levels are used to choose at most three atoms, within 5.5 Å of the defect. On that structure, r²SCAN, the screened hybrid HSE06 and the GGA PBEsol give each one's binding energy as the difference of two total energies (ΔSCF), without and with a whole core hole. Its electron leaves the cell, the valence electrons relax, and the atoms and the other core electrons are held. The hole has no spin, and there is no spin–orbit coupling. Such an energy holds a constant of the PAW file, so only its shift is given, from a reference in the same supercell. Our own code aligns each cell with the perfect one by its far atoms' core levels, and takes out the potential of a charged defect's images, as Kumagai and Oba's point charges (Phys. Rev. B 89, 195205) in the crystal's calculated static permittivity. Bader charges are from critic2, with the smooth valence density summed in the whole density's basins, so they can differ from all-electron ones. The warm-ups start from neutral atoms' density, which in a charged cell draws a harmless warning from VASP's mixer (BRMIX).", "definitions": "A positive shift is to a higher binding energy. It's that between two peaks of one sample, with one Fermi level, in the limit of few defects. A defect that moves the Fermi level also moves all the peaks together, which isn't counted. A charged defect's own potential is counted, with no screening by free carriers or by a nearby defect of the other sign. The initial-state part is from the Kohn–Sham core level in the ground state, and the screening part is the rest, which is negative where the electrons screen the hole better than at the reference. The final state is the one that an SCF with a closed shell reached, and there are no satellites, widths or intensities. Few atoms lie beside a dilute defect, so a shift doesn't show that its peak could be seen. A small v is a vacancy.", "lab_check": "This method missed its lab check, whose mark was a mean miss of 25%. On 36 shifts of a host's atom with one or two known bonds changed, r²SCAN's mean miss was 0.63 eV, or 56% of the measured shifts' mean size (59% in HSE06 and 52% in PBEsol). Of the 34 that were measured at 0.3 eV or more, it gave 33 the right sign and 1 almost no shift, but it gave the smaller shift of Si–H in silicon the wrong sign. All are lines of O, C, Si, Ge or As, so no metal's line was checked, and none was measured at a lone defect in a bulk crystal. They are of the same bond at a surface, at an interface or in a film, where its strain, screening and charge differ. Our shift was too large in 13 of the 14 where our defect was charged (mostly O–H), and too small in 15 of the 22 where it was neutral. On 6 shifts between two forms of a guest, mostly in heavily doped or implanted samples, r²SCAN's mean miss was 2.55 eV (89%), with every sign right. Most of that miss is from two shifts in SiO₂ between forms of opposite charge, which it made about 2.5 times too large.", "known_error": "In our tests in r²SCAN, a cell about twice as large moved 35 shifts at 16 charged defects by a mean 0.02 eV (1.5% of their mean size) and at most 0.08, and 12 shifts at 6 neutral ones by a mean 0.04 eV (6%) and at most 0.15, at a deep defect in silicon. A cutoff of 600 eV with harder PAW files for the light elements moved 20 shifts by a mean 0.01 eV (0.7%). Like atoms' core levels in the perfect cells differ by up to 0.04 eV, and mostly by under 0.01, so a shift of under 0.1 eV means little. Searching 61 defects again, with three times the random moves, found a lower state at 7 of their 183 stable charges (4%).", "notes": ["The two parts aren't bonded to each other, but lie on opposite sides of one Ga.", "In our tests on a few gas molecules, the frozen core of this PAW file for P made P 2p shifts about 8% larger than all-electron ΔSCF's in PySCF."], "lines": [{"line": "P 2p", "atom": "P1", "which": "the defect's own P", "neighbours_in_r²SCAN": "4 Ga at 2.21 to 2.33 Å", "Bader_charge_in_r²SCAN_e": -1.04, "against": "the line of P_Ga(+2) in the same crystal", "shift_eV": {"r²SCAN": -6.64, "HSE06": -6.8, "PBEsol": -6.2}, "agreement_between_methods": "The three methods agree on the sign. They span 0.60 eV, or 9% of their mean size.", "parts_in_r²SCAN_eV": {"initial_state": -6.13, "screening": -0.51}, "alignment_and_images_included_in_r²SCAN_eV": -0.88, "reference_sites_in_r²SCAN": [{"neighbours": "4 N at 1.69 to 1.70 Å", "Bader_charge_e": 3.33}]}, {"line": "N 1s", "atom": "N2", "which": "part of the defect itself, on no site of N's own or sharing one", "neighbours_in_r²SCAN": "1 N at 1.44 Å and 3 Ga at 1.87 to 2.05 Å", "Bader_charge_in_r²SCAN_e": -1.14, "against": "the line of N in the perfect crystal", "shift_eV": {"r²SCAN": -0.57, "HSE06": -0.63, "PBEsol": -0.5}, "agreement_between_methods": "The three methods agree on the sign. They span 0.13 eV, or 23% of their mean size.", "parts_in_r²SCAN_eV": {"initial_state": -0.83, "screening": 0.26}, "alignment_and_images_included_in_r²SCAN_eV": -0.22, "reference_sites_in_r²SCAN": [{"neighbours": "4 Ga at 1.95 Å", "Bader_charge_e": -1.61}]}, {"line": "Ga 2p", "atom": "Ga7", "which": "the Ga whose bonds the defect changes most, or one of several such, which is on or near a site of its own, 2.2 Å from the nearest part of the defect", "neighbours_in_r²SCAN": "3 N at 1.94 to 1.95 Å and 1 P at 2.21 Å", "Bader_charge_in_r²SCAN_e": 1.41, "against": "the line of Ga in the perfect crystal", "shift_eV": {"r²SCAN": -0.47, "HSE06": -0.48, "PBEsol": -0.46}, "agreement_between_methods": "The three methods agree on the sign. They span 0.02 eV, or 4% of their mean size.", "parts_in_r²SCAN_eV": {"initial_state": -0.23, "screening": -0.24}, "alignment_and_images_included_in_r²SCAN_eV": -0.2, "reference_sites_in_r²SCAN": [{"neighbours": "4 N at 1.95 Å", "Bader_charge_e": 1.61}]}], "structure_in_r²SCAN": {"shape": "One P lies on a 4-fold site of N, with 4 Ga at 2.21 to 2.33 Å. One N lies 0.80 Å from a 4-fold site of N, with 1 N at 1.44 Å and 3 Ga at 1.87 to 2.05 Å. Those two atoms are 4.36 Å apart. Of the host's other atoms, these have drawn apart: N–Ga from 1.95 to 2.65 Å and N–Ga from 1.95 to 2.65 Å.", "largest_force_eV_per_Å": 0.02, "triplet_above_the_closed_shell_at_this_structure_and_k_point_eV": 1.84, "nearest_and_most_shifted_atoms": {"columns": "atom, x, y and z (Å from the defect's middle), Bader charge (e), and initial-state shift (eV; Ga 2p, N 1s and P 2p) from its own site in the perfect crystal, or for one of the defect's own atoms from its reference", "rows": ["P1 -0.211 0.114 2.169 -1.04 -6.13", "N2 0.211 -0.114 -2.169 -1.14 -0.83", "N3 -0.690 0.411 -3.166 -1.11 -1.36", "Ga4 1.650 1.079 -2.113 +1.62 -0.66", "Ga5 -0.112 -1.954 -2.120 +1.62 -0.66", "Ga6 -0.172 0.102 -0.163 +1.55 -0.71", "Ga7 -1.954 1.126 3.067 +1.41 -0.23", "Ga8 1.538 1.127 3.059 +1.42 -0.26", "Ga9 -0.216 -1.907 3.070 +1.42 -0.27", "Ga10 -2.073 1.196 -2.265 +1.61 -0.86", "N11 1.560 1.127 -0.190 -1.62 -0.97", "N12 -0.196 -1.910 -0.196 -1.62 -0.97", "Ga13 -0.277 0.163 -4.917 +1.62 -0.79", "N14 3.127 0.093 -2.843 -1.62 -0.42", "N15 1.483 -2.745 -2.844 -1.62 -0.42", "N16 -1.889 1.089 -0.351 -1.60 -0.51"]}, "references": {"P_Ga(+2)": "One P lies on a 4-fold site of Ga, with 4 N at 1.69 to 1.70 Å."}, "primitive_cell_Å": ["3.1839 0.0000 0.0000", "-1.5920 2.7574 0.0000", "0.0000 0.0000 5.1846"], "supercell_matrix": [[3, -1, 1], [-2, -3, 2], [1, -2, -2]], "nearest_image_Å": 12.6}, "run_times": ["r²SCAN relaxation in VASP, with core levels and a triplet's single point, 2 runs (156 to 157 atoms): 953 to 1,115 s each on 16 vCPUs (AMD EPYC).", "r²SCAN relaxation of the perfect cell in VASP, with core levels (156 atoms): 701 s on 16 vCPUs (AMD EPYC).", "r²SCAN single point in VASP, and its Bader charges in critic2, 3 runs (156 to 157 atoms): 541 to 612 s each on 16 vCPUs (AMD EPYC).", "r²SCAN single points without a core hole and with each, in VASP, from a semilocal warm-up, 4 runs (156 to 157 atoms): 570 to 1,673 s each on 16 vCPUs (AMD EPYC).", "HSE06 single point without a core hole, in VASP, from a semilocal warm-up, 3 runs (156 to 157 atoms): 2,186 to 3,015 s each on 16 vCPUs (AMD EPYC, Intel Xeon).", "HSE06 single point with a core hole, in VASP, from a semilocal warm-up, 6 runs (156 to 157 atoms): 1,786 to 3,425 s each on 16 vCPUs (AMD EPYC, Intel Xeon).", "PBEsol single points without a core hole and with each, in VASP, from a semilocal warm-up, 4 runs (156 to 157 atoms): 486 to 1,025 s each on 16 vCPUs (AMD EPYC).", "PBEsol single point without a core hole, in VASP, from a semilocal warm-up (156 atoms): 181 s on 16 vCPUs (Intel Xeon)."]}